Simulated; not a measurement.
{"formula": "Na2Nb2O5Cl2", "space_group": "I4/mmm", "property": "refractive index and optical absorption", "method": {"name": "r²SCAN by independent particles, moved to HSE06's gap, without excitons, local fields, phonons or spin–orbit coupling", "program": "dft", "known_error": "In our tests on 54 crystals with direct gaps over 1.2 eV, it missed the refractive index measured below the gap by 3% on average, while Abbe numbers were about a quarter too high, and absorption near the edge was often only half the measured."}, "notes": ["The onsets share the error of HSE06's gap. In our tests on 25 oxides of early transition metals to which it gave 2 to 4 eV, HSE06 missed the measured gap, mostly an edge of absorption, by 0.4 eV on average, and was usually too wide.", "The remaining notes are on the crystal's structure and ground state.", "The gap in r²SCAN is typically 20 to 30% too narrow, by our tests."], "structure": {"cell": {"a": 3.853, "c": 23.604}, "sites": [["Na", "4e", 0, 0, 0.3281], ["Nb", "4e", 0, 0, 0.0802], ["O", "2a", 0, 0, 0], ["O", "8g", 0, 0.5, 0.0931], ["Cl", "4e", 0, 0, 0.1957]], "relaxed_in": "r²SCAN", "starting_structure": "a calculated one from the Alexandria database"}, "values": {"refractive_index_at_long_wavelengths": 2.05, "electronic_permittivity": 4.2, "refractive_index_at_589_nm": 2.13, "refractive_index_at_589_nm_by_polarisation": {"across c": 2.18, "along c": 2.02}, "birefringence_at_long_wavelengths": 0.131, "birefringence_at_589_nm": 0.167, "abbe_number": 17, "onset_of_direct_absorption_at_1_per_μm_eV": 3.79, "onset_above_band_gap_eV": 0.91, "onset_of_direct_absorption_at_10_per_μm_eV": 4.03, "direct_absorption_at_589_nm_per_μm": 0, "efficiency_of_an_ideal_solar_cell_0.5_μm_thick_by_direct_absorption_percent": 0.3}, "ground_state": {"method": "r²SCAN", "program": "dft", "energy_above_hull_meV_per_atom": 44, "magnetic_order": "none"}, "notes_on_the_results": {"notes": ["Every transition is moved up by 0.81 eV, which makes the least direct gap 3.55 eV, as in HSE06. The band gap in HSE06 is 2.88 eV, and without phonons nothing is absorbed between the two.", "The transition across r²SCAN's least direct gap, at Γ, is weak: its Kane energy 2|p|²/m is 0.07 eV, as a mean over polarisations (0.10 across c and 0.00 along c). That is summed over the 2 transitions within about 0.03 eV of the lowest. The first transition at that point whose mean Kane energy is 1 eV or more lies 0.31 eV higher.", "Some polarisation reaches 1 per μm at 3.79 eV, and at 4.38 eV all of them do, a spread of 0.60 eV. By axis, it is first reached at 3.79 eV across c and 4.38 eV along c.", "Up to 11 eV, the mean ε₂, smoothed by 0.1 eV, has peaks of 4.7 at 4.7 eV, 6.4 at 5.9 eV, 3.1 at 7.4 eV and 2.8 at 9.3 eV.", "Sunlight (AM1.5G) offers 2.5 mA/cm² above the band gap of 2.88 eV, of which a film 500 nm thick on a mirror, with no reflection at its front, absorbs 0.1 by direct transitions. With only the radiative loss of a perfect absorber with that gap, a film's efficiency would be 0.3%. With so indirect a gap a real film also absorbs with a phonon's help, as silicon does, and could be far more efficient."]}, "run_times": {"this_property": ["HSE06 single point with band energies (11 atoms, 49 k-points, bands at 3 k-points): 9 s on 16 vCPUs (Intel Xeon).", "r²SCAN single point with independent-particle optics (11 atoms, 100 k-points, 50-point k-mesh for the optics, 91 bands, k·p interpolation between the k-points): 35 s on 4 vCPUs (Intel Xeon).", "r²SCAN single point with independent-particle optics (11 atoms, 100 k-points, 1 k-point for the optics, 29 empty bands): 9 s on 4 vCPUs (Intel Xeon).", "Together these used 5.3 vCPU-minutes."]}}